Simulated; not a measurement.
{"formula": "HfTiO4", "space_group": "P1", "property": "quasiparticle band gap", "method": {"name": "G₀W₀ from r²SCAN with the DFT code's correction for the incomplete basis, without phonons or spin–orbit coupling, but for the values that name the coupling", "program": "The DFT code, with the basis correction from", "known_error": "In our tests on 28 compounds of Ti, V or Cr, G₀W₀ from r²SCAN with the basis correction and the self-energy's diagonal alone missed 9 measured band gaps by 0.3 eV on average (by 6% in the median) and by 0.9 at worst, and was too wide in 7 and too narrow in 2. It lay from 0.27 eV below to 2.61 eV above the 19 measured optical gaps, which excitons can lower, and differed from them by 32% in the median. Spin–orbit coupling was included in 24 of those tests."}, "notes": ["For the gap with spin–orbit coupling, each band edge is moved as the coupling moves it in r²SCAN.", "Excitons absorb light below this gap: by some tens of meV in a covalent semiconductor, by up to several tenths of an eV in an oxide, and by 1 to 4 eV where molecular ions or separate groups, such as NO₂⁻ or VO₄³⁻, hold them.", "Coordinates of k are in the reciprocal axes of the conventional cell."], "structure": {"cell": {"a": 4.753, "b": 5.609, "c": 10.083, "alpha": 90.34, "beta": 91.18, "gamma": 90.11}, "sites": [["Hf", "1a", 0, 0, 0], ["Hf", "1a", 0.004, 0.0089, 0.4955], ["Hf", "1a", 0.0099, 0.3785, 0.7545], ["Hf", "1a", 0.5113, 0.5134, 0.4921], ["Ti", "1a", 0.0044, 0.3795, 0.2435], ["Ti", "1a", 0.5012, 0.8626, 0.7501], ["Ti", "1a", 0.5002, 0.8772, 0.2459], ["Ti", "1a", 0.5044, 0.515, 1.0023], ["O", "1a", 0.2124, 0.3056, 0.4047], ["O", "1a", 0.2282, 0.075, 0.1707], ["O", "1a", 0.2414, 0.2994, 0.9241], ["O", "1a", 0.2514, 0.0775, 0.6676], ["O", "1a", 0.2629, 0.5744, 0.1598], ["O", "1a", 0.2825, 0.5877, 0.659], ["O", "1a", 0.2755, 0.7895, 0.9046], ["O", "1a", 0.297, 0.8061, 0.4044], ["O", "1a", 0.7012, 0.8023, 0.0878], ["O", "1a", 0.7207, 0.5807, 0.8464], ["O", "1a", 0.7338, 0.7962, 0.5942], ["O", "1a", 0.7528, 0.5846, 0.327], ["O", "1a", 0.7567, 0.082, 0.3271], ["O", "1a", 0.77, 0.0725, 0.8292], ["O", "1a", 0.7727, 0.3116, 0.0832], ["O", "1a", 0.7896, 0.2965, 0.5833]], "relaxed_in": "r²SCAN", "starting_structure": "a calculated one from the Materials Project"}, "values": {"band_gap_eV": 4.69, "gap_type": "direct, or nearly so", "valence_top_at": "Γ", "conduction_bottom_at": "Γ", "least_direct_gap_eV": 4.69, "numerical_error_eV": 0.25, "quasiparticle_weight_at_valence_top": 0.75, "quasiparticle_weight_at_conduction_bottom": 0.74, "gap_between_the_same_states_in_r²SCAN_eV": 3.4, "gap_between_the_same_states_with_bare_exchange_eV": 16.1, "band_gap_with_spin_orbit_eV": 4.69, "least_direct_gap_with_spin_orbit_eV": 4.69}, "measured": ["Measured on HfTiO4 (orthorhombic, Pbcn): optical gap 3.42 eV (film, annealed, indirect allowed transition, XPS Hf:Ti 0.38:0.62, optical absorption)."], "ground_state": {"method": "r²SCAN", "program": "dft", "energy_above_hull_meV_per_atom": 29, "band_gap_eV": 3.4, "band_gap_with_spin_orbit_eV": 3.4, "magnetic_order": "none"}, "notes_on_the_results": {"notes": ["Other k-points, in another valley or along a flat band, lie so near an edge in energy that whether the gap is direct is too close to tell. Taken at face value, the valence band is 0.05 eV lower at the zone-boundary point k = (0, 0, 0.5) than at Γ, and the conduction band is 0.01 eV higher at the zone-boundary point k = (0, 0, 0.5) than at Γ.", "On 24 k-points, with the screening and the empty bands cut off at 100 eV, G₀W₀'s gap is an unconverged 4.81 eV between the final edge states. Extrapolating the mesh, from 8 and 24 points, changes that by −0.01 eV. The DFT code's own correction for the incomplete basis, taken from two further runs on that finer mesh, one without it and one with it and with the program's own choice of bands and screening cutoff, changes it by −0.11 eV. The numerical error is about ±0.25 eV, mostly from the basis. The basis's share of that error isn't measured for this crystal, but is taken as 40% of the correction, and at least 0.25 eV.", "The compact d levels of Ti converge very slowly with the basis in GW, so where they form a band edge, the gap rests on the DFT code's correction for that basis, and may be off by a few tenths of an eV. Its accuracy isn't established for Ti, where the error may be larger.", "Spin–orbit coupling changes r²SCAN's gap by under 0.02 eV.", "As is usual, this G₀W₀ takes only the self-energy's diagonal, and linearises the quasiparticle equation. The weights Z are from the runs without the basis correction.", "The DFT code gives the quasiparticle levels and their correction for the basis, and our own scripts extrapolate them in k-points and interpolate them onto a denser mesh of k-points."]}, "run_times": {"this_property": ["G₀W₀@r²SCAN quasiparticle energies with their ground state (24 atoms, 8 k-points, 734 bands, 100 eV screening cutoff): 84 s on 4 vCPUs (AMD EPYC).", "G₀W₀@r²SCAN quasiparticle energies with their ground state (24 atoms, 24 k-points, 734 bands, 100 eV screening cutoff): 1.9 min on 60 vCPUs (AMD EPYC).", "r²SCAN single point with band energies (24 atoms, 32 k-points, bands at 12 k-points): 11 s on 16 vCPUs (AMD EPYC).", "r²SCAN single point with band energies (24 atoms, 32 k-points, bands at 2 k-points): 23 s on 4 vCPUs (AMD EPYC).", "G₀W₀@r²SCAN quasiparticle energies without the basis correction, with their ground state (24 atoms, 24 k-points, 734 bands, 100 eV screening cutoff): 9.0 min on 4 vCPUs (Intel Xeon).", "G₀W₀@r²SCAN quasiparticle energies with the basis correction, with their ground state (24 atoms, 24 k-points, 570 bands, 101 eV screening cutoff): 12 min on 4 vCPUs (Intel Xeon).", "r²SCAN+SOC single point with band energies (24 atoms, 32 k-points, with a search for the band edges over many further k-points): 28 s on 16 vCPUs (AMD EPYC).", "Together these used 3.5 vCPU-hours."]}}